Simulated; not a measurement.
{"formula": "Ba2IrInN", "space_group": "P4/mmm", "property": "plasma frequency and Fermi velocity", "method": {"name": "r²SCAN+rVV10", "program": "The DFT code and BoltzTraP2 26.3.1", "known_error": "In our tests on 28 metals, its plasma frequencies missed the measured ones by 13% in the median and were mostly too high, most of all in the magnets Fe and FeSn, at 1.7 and 2.6 times the measured."}, "notes": ["BoltzTraP2 interpolated the bands from 6528 irreducible k-points. The sums over the Fermi surface are at 300 K, without spin–orbit coupling, averaged over magnetic domains. The plasma frequency is Drude's, unscreened. All electrons are taken to have one mean free path λ, which isn't calculated. Correlations that make electrons heavier are left out.", "These are the figures of the magnetic order that is given, and can change much with that order."], "caution": "The crystal's structure or ground state is in some doubt; see the notes after the results.", "structure": {"cell": {"a": 5.949, "c": 3.749}, "sites": [["Ba", "2e", 0, 0.5, 0.5], ["Ir", "1a", 0, 0, 0], ["In", "1c", 0.5, 0.5, 0], ["N", "1b", 0, 0, 0.5]], "relaxed_in": "r²SCAN+rVV10", "starting_structure": "a calculated one from the Alexandria database"}, "values": {"plasma_frequency_eV": 3.58, "rms_fermi_velocity_1e5_m_per_s": 5.28, "resistivity_times_mean_free_path_1e-16_ohm_m2": 22.1, "lowest_plasma_frequency_eV": 3.29, "highest_plasma_frequency_eV": 4.09, "resistivity_times_mean_free_path_along_best_axis_1e-16_ohm_m2": 17.0, "resistivity_times_mean_free_path_along_worst_axis_1e-16_ohm_m2": 26.0}, "ground_state": {"method": "r²SCAN+rVV10", "program": "dft", "energy_above_hull_meV_per_atom": 99, "magnetic_order": "antiferromagnetic", "kind_of_order_is_decided_in_this_method": false}, "notes_on_the_results": {"notes": ["The plasma frequency is 3.29 eV in the ab plane and 4.09 along c, with a root mean square of 3.58. On their own k-mesh, these sums have 0.47 states per eV and atom at the Fermi level.", "The resistivity times λ is 26.0 × 10⁻¹⁶ Ω m² in the ab plane and 17.0 along c, with a harmonic mean of 22.1.", "The remaining notes are on the crystal's structure and ground state.", "The magnetic order is undecided, since the lowest states are too close to rank with confidence. Only some starts reach its moments, and DFT often gives such a metal moments that the real one lacks, so this one's may not be real."]}, "run_times": {"this_property": ["r²SCAN+rVV10 single point with band energies, 21 runs (10 atoms, 360 k-points, spin-polarised): from 33 s (bands at 64 k-points) to 78 s (bands at 816 k-points) on 16 vCPUs (AMD EPYC), summing to 21 min.", "BoltzTraP2, band interpolation and Boltzmann transport, 5 runs (10 atoms): from 8 s (18 bands, 64 irreducible k-points) to 51 s (16 bands, 2,376 irreducible k-points) on 4 vCPUs (AMD EPYC), summing to 93 s.", "BoltzTraP2, band interpolation and Boltzmann transport (10 atoms, 18 bands, 6,528 irreducible k-points): 4.0 min on 32 vCPUs (AMD EPYC).", "Together these used 7.8 vCPU-hours."]}}